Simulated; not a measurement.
{"formula": "NiTiF6", "space_group": "Fm-3m", "property": "relaxed structure and formation energy", "method": {"name": "r²SCAN+U (U = 2.4 eV on Ni and 1.4 eV on Ti)", "program": "dft", "known_error": "On oxides and halides with a U in our tests, it missed measured formation enthalpies by 0.03 eV per atom and volumes by 1% on average. Its competing phases and elements may have used one too. Put on one zero, their energies agreed within 0.13 meV per atom in nine of ten, but about one magnetic run in fifty ended in another state."}, "notes": ["A learned potential took the relaxation's first steps, and DFT finished it. No distortion of lower symmetry was looked for, except any that an order of spins or orbitals brings, so the crystal may be unstable against one.", "The hull is built from a list of measured and predicted phases of these elements, in the same method. Most of those were relaxed by a learned potential and then loosely by DFT, which in a few left the potential's cell as it was.", "The energies of the metals with a U, and of O₂, F₂ and Cl₂, each have a shift that is fitted to measured formation enthalpies.", "In our tests on fluorides of Cr and Co, the method favoured the metal's higher valence by about 0.2 eV per metal atom, which bears on the energy above the hull.", "The formation energy is relative to Ni's fitted energy, Ti's fitted energy and F₂'s fitted energy.", "Its gap is called direct or indirect in the zone of the magnetic cell, which is twice as large as the crystal's primitive cell and folds its bands.", "In our tests on five chlorides and bromides, the gap in r²SCAN with a U was up to 1.5 eV too narrow. We have tested no fluoride, whose gap may be several eV too narrow.", "r²SCAN+U can choose the wrong magnetic order, or give one to a crystal that really has none."], "values": {"formation_energy_eV_per_atom": -3.137, "energy_above_hull_meV_per_atom": 11, "band_gap_eV": 4.19, "gap_is_direct": true, "least_direct_gap_eV": 4.19, "density_g_per_cm3": 3.18, "volume_Å3_per_atom": 14.38, "magnetic_order": "antiferromagnetic", "kind_of_order_is_decided_in_this_method": true, "net_moment_μB_per_formula_unit": 0.0, "dimensions_of_bonding": 3, "is_polar": false, "nearest_neighbours_Å": {"Ti–F": 1.87, "Ni–F": 1.99}, "neighbours": {"Ni": "6 F at 1.99 Å [NiF₆ octahedron]", "Ti": "6 F at 1.87 Å [TiF₆ octahedron]", "F": "1 Ti at 1.87 Å and 1 Ni at 1.99 Å (Ti–F–Ni 180°)"}, "shortest_distances_of_other_pairs_Å": {"Ni–Ti": 3.86}, "lowest_mixture_of_other_formulas": [{"formula": "TiF4", "space_group": "Pnma", "share_of_atoms": 0.625, "formation_energy_eV_per_atom": -3.579, "structure_is_from": "the Materials Project"}, {"formula": "NiF2", "space_group": "P4_2/mnm", "share_of_atoms": 0.375, "formation_energy_eV_per_atom": -2.309, "structure_is_from": "the Materials Project"}], "energy_above_that_mixture_meV_per_atom": -34}, "structure": {"cell": {"a": 7.72}, "sites": [["Ni", "4a", 0, 0, 0], ["Ti", "4b", 0.5, 0.5, 0.5], ["F", "24e", 0.2578, 0, 0]], "relaxed_in": "r²SCAN+U (U = 2.4 eV on Ni and 1.4 eV on Ti)", "before_relaxation": {"source": "a calculated one from the Alexandria database", "space_group": "Fm-3m", "cell": {"a": 7.792}, "sites": [["Ni", "4a", 0, 0, 0], ["Ti", "4b", 0.5, 0.5, 0.5], ["F", "24e", 0.2581, 0, 0]]}}, "notes_on_the_results": {"notes": ["Through its 6 F, Ni shares corners with 6 Ti. Through its 6 F, Ti shares corners with 6 Ni.", "The crystal lies 11 meV per atom above another structure of this formula, one from our own calculations in space group R-3. That structure has a formation energy of −3.148 eV per atom and 12.6 Å³ per atom, and is listed with 8 atoms in its primitive cell. On its own mesh of k-points, that structure's gap is 4.1 eV in r²SCAN+U (a full calculation may find another magnetic order, and a gap that differs by about 1 eV).", "The relaxed crystal is itself among the listed phases, one built by analogy with a form of NiZrF₆.", "Occupations of the d shells' natural orbitals, out of 1 for each spin, with U = 2.4 eV on Ni and 1.4 eV on Ti: Ni, majority 1.00 × 3, 0.99 × 2 and minority 1.00 × 3, 0.09 × 2; Ti, 0.24 × 2, 0.16 × 3 in both spins."]}, "run_times": {"relaxation_and_ground_state": ["The learned potential PET-OMat, first guess at the structure, which DFT may not use (8 atoms): 8 s on 4 vCPUs (Intel Xeon).", "r²SCAN+U single point, 9 runs: from 6 s (8 atoms, 5×5×5 k-mesh, light settings) to 12 s (16 atoms, 64 k-points, spin-polarised, light settings) on 4 vCPUs (AMD EPYC), summing to 76 s.", "r²SCAN+U single point (16 atoms, 256 k-points, spin-polarised): 11 s on 16 vCPUs (AMD EPYC).", "r²SCAN+U relaxation (8 atoms, 5×5×5 k-mesh, spin-polarised, 4 steps): 10 s on 4 vCPUs (AMD EPYC).", "r²SCAN+U single point with band energies, 2 runs (16 atoms, 256 k-points, spin-polarised): 11 s (bands at 8 k-points) and 13 s (bands at 35 k-points) on 16 vCPUs (AMD EPYC).", "Together these used 16 vCPU-minutes."]}}